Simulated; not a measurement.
{"formula": "HfCrCo", "space_group": "Amm2", "property": "magnetic ground state among collinear orders", "method": {"name": "r²SCAN", "program": "dft", "known_error": "On metals of V to Ni other than oxides and halides in our tests, it told rightly whether a magnet has a net moment or is an antiferromagnet in 82 of 96, made strong magnets' net moments 14% too large on average, and gave moments to 13 of 22 that have no magnetic order. Its competing phases and elements may have used any of our builds. Put on one zero, their energies agreed within 0.13 meV per atom in nine of ten, but about one magnetic run in fifty ended in another state."}, "notes": ["The moments are spins alone, and a site's is that within a sphere whose radius is about 0.4 of its atom's shortest bond.", "A label such as Hf1 counts that element's sites, in the structure's order.", "The values with spin–orbit coupling rest on a further run, with no atom moved and the spins started along c. All the others leave it out.", "The polarisation is averaged over about 0.1 eV.", "Moments that are too large can reverse the polarisation's sign, as they do in iron.", "r²SCAN puts the magnetic metals Cr, Fe and Co too low in energy beside many of their compounds, so one that has been made can seem unstable, most of all where that element is among its competing phases.", "In our tests r²SCAN made most magnetic metals' net moments too large, a few by over half. A weak moment can be several times too large, and even a large one may not be real."], "caution": "Some of these results are doubtful; see the notes after them.", "structure": {"cell": {"a": 8.187, "b": 4.885, "c": 8.748}, "sites": [["Hf", "4c", 0.1912, 0, 0], ["Hf", "4c", 0.3165, 0, 0.3309], ["Cr", "2a", 0, 0, 0.4956], ["Cr", "2b", 0.5, 0, 0.829], ["Cr", "4d", 0, 0.244, 0.2482], ["Co", "4c", 0.2511, 0, 0.6633], ["Co", "4e", 0.5, 0.2464, 0.0806]], "relaxed_in": "r²SCAN", "starting_structure": "a calculated one, made by putting other elements into a structure from the Materials Project or the Crystallography Open Database and relaxing it with the learned potential PET-OMat"}, "values": {"magnetic_order": "ferrimagnetic", "kind_of_order_is_decided_in_this_method": true, "net_moment_μB_per_formula_unit": 2.1, "magnetisation_T": 0.56, "site_moments_μB": {"Hf1": -0.17, "Hf2": -0.22, "Cr1": 1.77, "Cr2": 2.26, "Cr3": [1.56, -1.76], "Co1": 1.41, "Co2": [1.7, 1.64]}, "spin_polarisation_at_fermi_level_percent": 2, "with_spin_orbit": {"sizes_of_spin_moments_μB": {"Hf": 0.2, "Cr": {"from": 1.57, "to": 2.26}, "Co": {"from": 1.39, "to": 1.69}}, "net_spin_moment_μB_per_formula_unit": 2.09}, "without_it_on_the_same_k_points": {"sizes_of_spin_moments_μB": {"Hf": 0.2, "Cr": {"from": 1.57, "to": 2.26}, "Co": {"from": 1.41, "to": 1.7}}, "net_spin_moment_μB_per_formula_unit": 2.1}, "list_of_orders": [{"order": "spins opposed in all of the Cr1–Cr3 pairs at 2.40 Å, none of the Co2–Cr2 pairs at 2.45 Å, none at 2.46 Å, none of the Co1–Cr2 pairs at 2.48 Å and all of the Co1–Cr1 pairs at 2.51 Å", "energy_meV_per_magnetic_atom": 0}, {"order": "the ground state's order (spins opposed in half of the Cr1–Cr3 pairs at 2.40 Å, none of the Co2–Cr2 pairs at 2.45 Å, none at 2.46 Å, none of the Co1–Cr2 pairs at 2.48 Å and none of the Co1–Cr1 pairs at 2.51 Å)", "energy_meV_per_magnetic_atom": 2.0}, {"order": "spins opposed in all of the Cr1–Cr3 pairs at 2.40 Å, none of the Co2–Cr2 pairs at 2.45 Å, all at 2.46 Å, all of the Co1–Cr2 pairs at 2.48 Å and none of the Co1–Cr1 pairs at 2.51 Å (1.0 to 2.0 μB on Cr)", "energy_meV_per_magnetic_atom": 11.9}]}, "ground_state": {"method": "r²SCAN", "program": "dft", "energy_above_hull_meV_per_atom": 197}, "notes_on_the_results": {"notes": ["By their coarse meshes of k-points, the list's energies can be several meV off.", "Spins are opposed in all of the Cr3–Cr3 pairs at 2.38 Å and in none of the Co2–Co2 pairs at 2.41 Å.", "This is the lowest state found from 68 collinear starts. The list's distances and energies, per Cr or Co atom, are from rougher runs with fewer k-points, on the structure relaxed from parallel spins. With the two compared states relaxed and with the full k-points, this state lies 6.3 meV per Cr or Co atom below the state that parallel spins led to. The order that is lowest in the list ends 6.3 meV per Cr or Co atom above this one. Some spins of a parallel start turned over by themselves, so there is no relaxed parallel state to compare with. The list leaves out further states, from +12.0 up.", "In its magnetic order, a distortion strains the crystal by up to 1.2% and shifts atoms by up to 0.03 Å, which is averaged out in the structure that is given."]}}